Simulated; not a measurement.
{"formula": "TiCoRhGe", "space_group": "F-43m", "property": "optical response and colour of a metal", "method": {"name": "r²SCAN", "program": "dft", "known_error": "In our tests on 21 metals, its reflectance near 633 nm missed the measured one by 4 percentage points in the median, but by 19 to 28 in copper, TiN and AuAl₂, and in an earlier test by 38 in VN."}, "notes": ["The spectrum is that of independent particles, without local fields or spin–orbit coupling. The free electrons' damping isn't calculated, but taken as 0.1 eV. The transitions between bands are smeared by 0.1 eV, and their lifetimes, which would smooth peaks and dips, are left out.", "A reflectance is a flat surface's at normal incidence, and the colour is that of its mirror reflection in daylight. They and ε are means over polarisations. The film is free-standing and has that mean ε, and the sunlight is AM1.5G. The sphere is far smaller than the wavelength, and a value for a range is a mean over photon energy. The dip is the lowest clear local minimum from 390 to 750 nm, and its place is only rough.", "These are the figures of the magnetic order that is given, and can change much with that order. The plasma energy and colour can be far off if the moments are false.", "The remaining notes are on the crystal's structure and ground state.", "r²SCAN puts the magnetic metals Cr, Fe and Co too low in energy beside many of their compounds, so one that has been made can seem unstable, most of all where that element is among its competing phases.", "r²SCAN can give a metal moments that are too large, or that the real one lacks, and can choose the wrong order."], "caution": "Some of these results are doubtful; see the notes after them.", "structure": {"cell": {"a": 5.991}, "sites": [["Ti", "4a", 0, 0, 0], ["Co", "4c", 0.25, 0.25, 0.25], ["Rh", "4d", 0.75, 0.75, 0.75], ["Ge", "4b", 0.5, 0.5, 0.5]], "relaxed_in": "r²SCAN", "starting_structure": "a calculated one from the Open Quantum Materials Database"}, "values": {"unscreened_plasma_energy_of_free_electrons_eV": null, "lowest_plasmon_eV": null, "interband_onset_eV": 0.84, "reflectance_percent": {"450 nm": 51, "550 nm": 55, "633 nm": 50, "650 nm": 49}, "permittivity_at_633_nm": {"ε1": 28, "ε2": 16}, "dip_in_reflectance": {"wavelength_nm": 460, "reflectance_percent": 50}, "interband_ε2": {"0.5 eV": 0.03, "0.75 eV": 0.05, "1 eV": 15, "1.25 eV": 20, "1.5 eV": 16, "2 eV": 17, "3 eV": 27, "5 eV": 12}, "colour_CIELAB": {"L*": 79, "a*": -6, "b*": 2, "C*": 6}, "sunlight_absorbed_by_an_opaque_piece_percent": 49, "daylight_through_a_10_nm_film_percent": 14, "absorption_of_a_small_sphere_in_water_um2_per_um3": {"400 to 700 nm": 6.0, "700 to 1350 nm": 2.2}, "mean_interband_ε2_from_800_to_2500_nm": 11}, "ground_state": {"method": "r²SCAN", "program": "dft", "energy_above_hull_meV_per_atom": 34, "magnetic_order": "ferromagnetic"}, "notes_on_the_results": {"notes": ["In this method it is a semimetal, whose few free carriers depend on how the Fermi level is smeared. Their plasma energy comes out about 1.0 eV, which is too rough to count as a value, and the plasmon gets none either.", "Up to 8 eV, the mean ε₂ of the transitions between bands has local peaks of 20 at 1.2 eV, 37 at 2.4 eV and 29 at 3.1 eV. It first reaches 1 at 0.84 eV.", "Between 0.5 and 5 eV, a small sphere of it in water absorbs with its most prominent peak at 1.52 eV, where its cross-section for each volume is 3.3 μm² per μm³ and ε is 19 + 15i. By 5 eV that cross-section has risen further, to 45. The sphere's plasmon needs ε₁ near −3.5 and a small ε₂."]}, "run_times": {"this_property": ["r²SCAN single point with independent-particle optics (4 atoms, 16×16×16 k-mesh, 65 bands, k·p interpolation between the k-points, spin-polarised): 99 s on 4 vCPUs (AMD EPYC)."]}}